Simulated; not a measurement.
{"formula": "Pt5AgP2", "space_group": "Immm", "property": "Bader charges", "method": {"name": "r²SCAN, with Bader's analysis of the density", "program": "our DFT code", "known_error": "In our tests on over 100 crystals, our DFT code's and VASP's mean charges of an element differed by 0.01 e in the median, and by about 0.3 e at most, in perchlorates, where our DFT code's match a calculation with all the electrons."}, "notes": ["A Bader charge is not an oxidation state: in a salt it's usually smaller, and in an alloy it also counts how the atoms share the space.", "Our own script averages the atoms' charges, and gives any maximum of the density on a bond between two like atoms of a non-metal or metalloid to those atoms.", "Electrons between the atoms, as in an electride, count as an atom's unless the density has a maximum there.", "The values leave out spin–orbit coupling."], "values": {"mean_charges_e": {"Pt": -0.21, "Ag": 0.32, "P": 0.37}, "mean_basin_volumes_Å3": {"Pt": 17.3, "Ag": 16.9, "P": 11.7}}, "structure": {"cell": {"a": 3.692, "b": 6.847, "c": 10.053}, "sites": [["Pt", "2a", 0, 0, 0], ["Pt", "8l", 0, 0.2657, 0.3583], ["Ag", "2d", 0.5, 0, 0.5], ["P", "4i", 0, 0, 0.2289]], "relaxed_in": "r²SCAN", "starting_structure": "a calculated one from the Alexandria database"}, "ground_state": {"method": "r²SCAN", "program": "our DFT code", "energy_above_hull_meV_per_atom": 86, "magnetic_order": "none"}, "run_times": {"this_property": ["Our DFT code, r²SCAN single point with Bader charges (8 atoms, 675 k-points): 59 s on 4 vCPUs (Intel Xeon)."]}}